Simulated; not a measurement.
{"material": "amorphous Ge₃₀Ga₇Te₆₃", "family": "selector and phase-change alloys", "design": {"base": "Te", "second": "Ge", "second_percent": 30, "third": "Ga", "third_percent": 7, "fourth": null, "fourth_percent": 0}, "nominal_atomic_percent": {"Ga": 7.0, "Ge": 30.0, "Te": 63.0}, "method": "One cell of this glass, which learned potentials quenched from the melt and DFT then relaxed. One cell's values scatter about the glass's. The melts were cooled under a load, which was chosen to bring six trial glasses near their measured densities. So fast a quench leaves more disorder than a real glass has, and the composition may really crystallise or unmix. VASP then calculated the cells in r²SCAN+rVV10 at one k-point, without spin. A cell counts as relaxed if no force is over 0.15 eV/Å. A learned potential proposes how the ions follow a strain or a field, and directions in which it slides are pinned. That can leave one cell's modulus a fifth too high. The moduli are Voigt's averages, an upper bound. Neighbours are counted within 0.4 Å of the sum of their covalent radii but not across four-membered rings, and their means are over the atoms. The mean bond length averages each kind of bond's median. The formation energy is from the elements' crystals and molecules, whose runs had their own cutoff and k-meshes, with no correction. The electrons' responses are plain r²SCAN's. The spectrum is of independent electrons on a finer mesh, with the empty bands raised by HSE06's shift. Tauc's line is fitted where α is 100,000 to 400,000 per cm. The index is at 1550 nm, from that spectrum alone. The index leaves out the defects' absorption, below the Tauc gap or under 0.25 eV in r²SCAN. A nearly gapless cell's index can be a fifth from the others'.", "check_against_measurements": {"summary": "Against measurements on chalcogenide films and glasses, this method's mean error, and its root-mean-square error in a change, were: density 3% low and 4% (32 cases, and 1 with no value); Young's modulus 14% low and 20% (32 cases); index 7% high and 11% (18 cases); dielectric constant κ 4% high and 24% (8 cases, and 2 with no value); Tauc gap 22% low and 29% (27 cases). Over amorphous materials of all sorts, they were 1% high and 2% for 50 bond lengths, and 1% high and 13% for 53 coordination numbers. Between like materials the Tauc gap did no better than predicting no change. There were too few cases to judge dielectric constant κ. No formation energy or thermal conductivity was compared.", "properties": {"density": {"bar": "met", "least_change_taken_as_resolved": "10%"}, "Young's modulus": {"bar": "missed, with an error in a change of 20%, against a bar of 13% and 44% for predicting no change", "least_change_taken_as_resolved": "22%"}, "refractive index": {"bar": "missed, with an error in a change of 11%, against a bar of 3.5% and 22% for predicting no change", "least_change_taken_as_resolved": "13%"}, "mean bond length": {"bar": "missed, with an error in a change of 2.7% among films, against a bar of 2% and 22% for predicting no change", "least_change_taken_as_resolved": "4%"}, "mean coordination number": {"bar": "missed, with an error in a change of 13% (15% among films), against a bar of 10% and 69% for predicting no change", "least_change_taken_as_resolved": "17%"}}, "failed": {"Tauc gap, between like materials": "an error in a change of 29%, against a bar of 9% and 24% for predicting no change"}}, "atoms_in_the_cell": {"Ga": 6, "Ge": 30, "Te": 62}, "density_g_per_cm3": 5.522, "youngs_modulus_gpa": 25.927, "mean_coordination": 2.796, "mean_bond_length_angstrom": 2.719, "formation_energy_ev_per_atom": -0.003, "refractive_index": 4.292, "tauc_gap_ev": 0.462, "bulk_modulus_gpa": 19.428, "shear_modulus_gpa": 10.147, "hse06_gap_between_levels_at_gamma_ev": 0.266, "failures": ["It gave no response to a field. Its gap in r²SCAN is under 0.25 eV, which is too narrow for a finite field."], "structure_from_the_learned_potential": {"cubic_cell_side_angstrom": 14.58, "positions_angstrom": {"Ga": [[13.112, 6.214, 7.586], [4.414, 11.392, 11.922], [4.848, 11.739, 3.879], [0.224, 3.781, 9.493], [0.524, 7.233, 0.899], [7.556, 6.408, 14.203]], "Ge": [[4.229, 0.317, 3.232], [12.339, 10.263, 3.965], [8.222, 9.663, 12.636], [14.465, 14.423, 8.541], [2.995, 3.904, 1.625], [13.002, 12.033, 11.139], [9.708, 8.543, 7.594], [4.028, 13.22, 0.118], [11.399, 14.193, 14.557], [5.015, 1.982, 8.992], [1.483, 10.706, 13.783], [11.724, 10.004, 13.847], [11.439, 2.963, 8.994], [7.929, 10.528, 10.195], [5.627, 10.516, 7.309], [6.536, 3.321, 12.064], [13.937, 4.286, 14.308], [7.539, 13.961, 14.223], [0.934, 0.505, 1.307], [10.339, 7.409, 1.869], [7.094, 3.464, 8.429], [13.772, 1.384, 11.908], [6.588, 14.17, 6.08], [13.375, 13.779, 4.792], [10.205, 6.411, 5.026], [2.933, 8.908, 5.788], [4.419, 8.365, 14.201], [14.298, 10.367, 7.347], [9.48, 0.525, 11.321], [5.056, 3.772, 5.489]], "Te": [[1.892, 6.649, 4.915], [10.498, 8.136, 12.158], [6.928, 7.746, 1.774], [4.928, 0.981, 0.672], [7.309, 8.457, 8.572], [6.467, 4.093, 14.559], [5.832, 12.071, 9.838], [9.046, 1.278, 0.887], [11.058, 12.112, 2.287], [6.528, 5.499, 6.807], [10.632, 2.079, 13.273], [9.044, 2.229, 7.02], [2.956, 9.228, 11.949], [5.224, 9.24, 4.587], [2.002, 1.852, 3.449], [10.414, 3.94, 2.361], [13.806, 13.478, 13.264], [13.001, 1.539, 1.65], [2.801, 12.439, 2.316], [4.358, 5.446, 3.553], [0.673, 12.105, 9.479], [1.37, 1.431, 10.05], [9.574, 11.978, 8.703], [6.799, 0.684, 11.934], [12.745, 8.548, 1.309], [0.523, 4.943, 2.19], [11.736, 1.097, 4.079], [13.923, 9.714, 12.324], [0.864, 6.249, 13.058], [12.015, 0.301, 9.399], [1.868, 5.768, 9.164], [8.911, 9.622, 1.168], [6.508, 7.622, 12.177], [9.622, 8.989, 4.983], [13.76, 7.764, 5.551], [3.534, 5.655, 13.886], [13.826, 12.326, 2.575], [10.183, 6.052, 14.071], [12.261, 11.971, 6.299], [4.237, 13.034, 6.144], [11.362, 9.809, 9.135], [4.334, 3.829, 10.837], [10.425, 6.009, 7.708], [3.27, 2.916, 7.106], [8.45, 12.654, 5.1], [7.815, 0.088, 8.359], [8.446, 4.69, 4.233], [9.641, 12.785, 12.709], [8.476, 4.251, 10.552], [0.765, 0.305, 6.11], [14.26, 7.417, 9.588], [1.464, 11.002, 5.338], [5.817, 11.351, 14.191], [7.012, 12.724, 2.741], [12.364, 5.586, 3.866], [13.497, 3.624, 7.18], [2.798, 13.392, 12.441], [1.141, 2.348, 13.801], [12.821, 4.175, 11.188], [3.561, 9.064, 8.278], [2.149, 9.086, 1.472], [6.431, 1.745, 4.404]]}}, "structure_relaxed_by_dft": {"cubic_cell_side_angstrom": 14.674, "positions_angstrom": {"Ga": [[13.271, 6.382, 7.624], [4.393, 11.342, 12.022], [4.946, 11.76, 3.9], [0.224, 3.871, 9.615], [0.533, 7.23, 0.898], [7.551, 6.35, 14.283]], "Ge": [[4.224, 0.255, 3.212], [12.292, 10.358, 4.025], [8.356, 9.623, 12.727], [14.528, 14.512, 8.594], [2.913, 3.885, 1.627], [13.118, 12.062, 11.228], [9.873, 8.79, 7.847], [4.086, 13.208, 0.148], [11.513, 14.365, 14.636], [5.098, 1.946, 8.866], [1.572, 10.712, 14.046], [11.75, 9.952, 14.001], [11.529, 3.102, 9.034], [7.966, 10.663, 10.3], [5.764, 10.602, 7.411], [6.596, 3.261, 12.029], [13.92, 4.348, 14.361], [7.5, 14.005, 14.369], [0.918, 0.463, 1.227], [10.447, 7.248, 1.821], [7.16, 3.493, 8.307], [13.807, 1.43, 11.925], [6.629, 14.564, 6.002], [13.505, 13.833, 4.786], [10.296, 6.536, 5.247], [3.021, 8.93, 5.907], [4.398, 8.268, 14.312], [14.421, 10.401, 7.416], [9.531, 0.405, 11.436], [5.004, 3.948, 5.491]], "Te": [[1.878, 6.733, 4.918], [10.592, 8.021, 12.153], [6.972, 7.668, 1.805], [4.844, 0.968, 0.621], [7.377, 8.555, 8.633], [6.47, 4.022, 14.538], [5.798, 12.135, 9.968], [9.035, 1.188, 0.924], [11.206, 12.212, 2.249], [6.504, 5.665, 6.867], [10.565, 2.062, 13.414], [9.13, 2.427, 6.777], [2.898, 9.192, 12.122], [5.322, 9.276, 4.699], [2.002, 1.773, 3.448], [10.42, 3.917, 2.579], [13.902, 13.667, 13.234], [13.124, 1.615, 1.636], [2.845, 12.429, 2.375], [4.254, 5.556, 3.533], [0.66, 12.158, 9.58], [1.32, 1.444, 10.145], [9.597, 12.197, 8.876], [6.835, 0.622, 12.0], [12.847, 8.489, 1.314], [0.439, 4.949, 2.197], [11.81, 1.048, 4.024], [14.014, 9.846, 12.55], [0.835, 6.279, 13.145], [12.073, 0.382, 9.429], [1.918, 5.864, 9.425], [8.945, 9.455, 1.009], [6.586, 7.663, 12.275], [9.72, 9.14, 5.191], [13.819, 7.895, 5.529], [3.5, 5.55, 13.865], [13.968, 12.295, 2.589], [10.202, 5.975, 14.062], [12.366, 12.034, 6.348], [4.352, 13.258, 6.038], [11.496, 10.097, 9.495], [4.461, 3.844, 10.683], [10.58, 6.208, 7.878], [3.253, 2.994, 7.093], [8.542, 13.205, 4.915], [8.017, 0.212, 8.251], [8.507, 4.769, 4.52], [9.672, 12.833, 12.959], [8.568, 4.145, 10.508], [0.769, 0.296, 6.157], [14.439, 7.622, 9.59], [1.581, 11.05, 5.495], [5.78, 11.202, 14.305], [7.15, 12.519, 2.64], [12.389, 5.655, 3.956], [13.673, 3.777, 7.254], [2.867, 13.412, 12.553], [1.072, 2.4, 13.886], [12.835, 4.326, 11.244], [3.702, 9.13, 8.402], [2.238, 9.007, 1.56], [6.328, 1.974, 4.255]]}}, "run_times": ["melt and quench on a learned NEP in LAMMPS, and an anneal on PET-MAD-S 1.6, 6 runs (98 to 102 atoms): 800 to 1,573 s each on 4 vCPUs (AMD EPYC, Intel Xeon).", "r²SCAN+rVV10 relaxation in VASP, 6 runs (98 to 102 atoms): 665 to 1,863 s each on 16 vCPUs (AMD EPYC, Intel Xeon).", "r²SCAN response to a field in VASP (98 atoms): 4,571 s on 16 vCPUs (AMD EPYC).", "r²SCAN+rVV10 force constants in VASP (98 atoms): 687 s on 16 vCPUs (Intel Xeon).", "r²SCAN+rVV10 elastic constants in VASP, 6 runs (98 to 102 atoms): 804 to 1,192 s each on 16 vCPUs (AMD EPYC, Intel Xeon).", "HSE06 levels in VASP, 4 runs (98 to 102 atoms): 220 to 359 s each on 16 vCPUs (AMD EPYC).", "r²SCAN optical spectrum in VASP, 4 runs (98 to 102 atoms): 571 to 780 s each on 16 vCPUs (AMD EPYC, Intel Xeon).", "r²SCAN response to a field in VASP, with no result, 3 runs: 58 to 108 s each on 16 vCPUs (AMD EPYC, Intel Xeon)."]}